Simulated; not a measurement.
{"formula": "Tl2TeI6", "space_group": "P2_1/c", "property": "relaxed structure and ground state", "method": {"name": "vdW-DF-cx", "program": "VASP 6.6.1", "in_general": "The crystal is relaxed with density functional theory in VASP, a plane-wave PAW code, using vdW-DF-cx, a nonlocal van der Waals functional, with spin. DFT starts from a learned potential's guess (PET-MAD or PET-OMat) where that lies near the starting structure, and from the starting structure too where the guess goes far. A few collinear magnetic orders are tried wherever a moment survives, and the relaxation keeps the starting symmetry unless such an order lowers it. All this is at 0 K, for perfectly ordered crystals, without zero-point energy, spin–orbit coupling or a Hubbard U. VASP gives the energies, forces and stresses, and our own optimiser moves the atoms and the cell, with the stress corrected for the finite cutoff.", "caveats": ["Spin–orbit coupling, which is left out, may narrow this gap. In our tests on 202 insulators with thallium, pooled over methods from PBE and r²SCAN to hybrids and G₀W₀, it took 0.15 eV off the gap in the median, and up to 1.0."]}, "structure": {"cell": {"a": 7.611, "b": 8.235, "c": 13.475, "beta": 123.6}, "sites": [["Tl", "4e", 0.2924, 0.096, 0.7539], ["Te", "2a", 0, 0, 0], ["I", "4e", 0.1644, 0.003, 0.2567], ["I", "4e", 0.228, 0.6905, 0.038], ["I", "4e", 0.3641, 0.1952, 0.0438]], "relaxed_in": "vdW-DF-cx", "starting_structure": "a measured one from the Crystallography Open Database", "before_relaxation": {"space_group": "P2_1/c", "cell": {"a": 7.765, "b": 8.174, "c": 13.756, "beta": 124.2}, "sites": [["Tl", "4e", 0.2902, 0.0815, 0.7551], ["Te", "2a", 0, 0, 0], ["I", "4e", 0.1817, 0.0024, 0.2526], ["I", "4e", 0.2366, 0.7084, 0.025], ["I", "4e", 0.3555, 0.1926, 0.0439]]}}, "values": {"volume_Å3_per_atom": 39.08, "density_g_per_cm3": 6.13, "formation_energy_eV_per_atom": -0.362, "band_gap_eV": 1.39, "least_direct_gap_eV": 1.5, "magnetic_order": "none"}, "measured": ["Measured at an unlisted temperature: a = 7.765 Å, b = 8.174 Å, c = 13.756 Å and β = 124.20° (Journal of Alloys and Compounds 367, 115, 2004; COD 1533514). The relaxed volume is 2.6% smaller. In the measured cell, the relaxed fractional coordinates put every atom within 0.27 Å of its measured place."], "notes_on_the_results": {"notes": ["Relaxed Tl₂TeI₆: space group P2_1/c, 18 atoms in the primitive cell, 39.08 Å³ per atom, 6.13 g/cm³", "Neighbours: Tl has 8 I at 3.45 to 3.81 Å [1 more I at 4.29 Å]. Te has 6 I (4 at 2.96 and 2 at 2.97 Å) [TeI₆ octahedron]. I1 has 1 Te at 2.96 Å and 2 Tl at 3.45 and 3.50 Å. I2 has 1 Te at 2.96 Å and 3 Tl (1 at 3.56, 1 at 3.60 and 1 at 3.81 Å). I3 has 1 Te at 2.97 Å and 3 Tl (1 at 3.48, 1 at 3.60 and 1 at 3.72 Å).", "DFT ends in this structure both from the starting structure and from a learned potential's guess.", "Formation energy: −0.362 eV per atom, from hcp Tl (space group P6_3/mmc), trigonal Te (space group P3_121) and solid I₂ (space group Cmce).", "Magnetism: no moments survive from a start with parallel spins.", "Band gap (vdW-DF-cx): 1.39 eV, indirect, from a point near k = (0.01, 0.17, −0.24) to the zone-boundary point k = (0.5, 0, 0). The least direct gap is 1.50 eV, at the zone-boundary point k = (0.5, 0, 0). Spin–orbit coupling, which is left out, may narrow this gap. In our tests on 202 insulators with thallium, pooled over methods from PBE and r²SCAN to hybrids and G₀W₀, it took 0.15 eV off the gap in the median, and up to 1.0. Here k is in the reciprocal axes of the conventional cell."]}, "run_times": {"this_calculation": ["VASP, vdW-DF-cx single point, 2 runs (18 atoms, 8 k-points, spin-polarised, light settings): 2.9 to 3.3 min each on 32 vCPUs.", "The learned potential PET-OMat, finite-difference Hessian to precondition DFT's relaxation, 4 runs (18 atoms): 9 to 10 s each on 4 vCPUs (AMD EPYC), summing to 37 s.", "VASP, vdW-DF-cx relaxation, 4 runs (18 atoms): from 3.5 min (8 k-points, 5 steps) to 7.2 min (4 k-points, 8 steps) on 32 vCPUs (AMD EPYC), summing to 21 min.", "VASP, vdW-DF-cx single point with band energies (18 atoms, 18 k-points, bands at 132 k-points): 4.6 min on 32 vCPUs (AMD EPYC).", "Together these used 17 vCPU-hours."]}}